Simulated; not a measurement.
{"formula": "SrCaCuO3", "space_group": "C2/m", "property": "electric field gradients and quadrupole couplings", "method": {"name": "r²SCAN+U (U = 3 eV on Cu)", "program": "dft", "known_error": "In our tests on 74 crystals, none a known magnet or with a U, 83 quadrupole couplings lay typically 10% from the measured ones, but small ones can be far off, and in four salts with nearly degenerate d orbitals Fe's Mössbauer splittings were mostly 1.6 to 3 times too large."}, "notes": ["The gradients are for atoms at rest. Vzz is the tensor's principal value of largest size. A coupling is the size of eQVzz/h, for the isotope's tabulated quadrupole moment Q (Stone, IAEA, INDC(NDS)-0833, 2021). A site's number counts its element's sites in the structure's order.", "The gradients are those of the magnetic state, whose order, uneven filling of the orbitals or slight distortion can give a site a gradient or an asymmetry that the structure's symmetry forbids. Where it makes a site's atoms differ, the largest is given. An NQR line leaves out the hyperfine field of that order, which would split it.", "The remaining notes are on the crystal's structure and ground state.", "In our tests on ten oxides and oxychlorides of divalent Cu, the gap in r²SCAN with a U missed measured ones by 0.4 eV on average, and was from 1.0 too narrow to 0.4 too wide.", "r²SCAN+U can choose the wrong magnetic order, or give one to a crystal that really has none."], "caution": "The crystal's structure or ground state is in some doubt; see the notes after the results.", "values": {"sites": {"Sr": {"Vzz_1e21_V_per_m2": -2.35, "asymmetry": 0.38, "isotope": "87Sr", "quadrupole_coupling_size_MHz": 17.3, "highest_NQR_line_MHz": 2.85}, "Ca": {"Vzz_1e21_V_per_m2": -0.77, "asymmetry": 0.41, "isotope": "43Ca", "quadrupole_coupling_size_MHz": 0.756, "highest_NQR_line_MHz": 0.159}, "Cu": {"Vzz_1e21_V_per_m2": 0.53, "asymmetry": 0.65, "Vzz_axis": "along b (towards a neighbouring O)", "isotope": "63Cu", "quadrupole_coupling_size_MHz": 2.81, "highest_NQR_line_MHz": 1.5}, "O1": {"Vzz_1e21_V_per_m2": 11.1, "asymmetry": 0.52, "isotope": "17O", "quadrupole_coupling_size_MHz": 6.86, "highest_NQR_line_MHz": 1.96}, "O2": {"Vzz_1e21_V_per_m2": 6.23, "asymmetry": 0.32, "isotope": "17O", "quadrupole_coupling_size_MHz": 3.86, "highest_NQR_line_MHz": 1.13}, "O3": {"Vzz_1e21_V_per_m2": 5.83, "asymmetry": 0.28, "isotope": "17O", "quadrupole_coupling_size_MHz": 3.61, "highest_NQR_line_MHz": 1.07}}}, "structure": {"cell": {"a": 12.873, "b": 3.841, "c": 6.761, "beta": 105.16}, "sites": [["Sr", "4i", 0.1474, 0, 0.0755], ["Ca", "4i", 0.1495, 0, 0.5722], ["Cu", "4i", 0.4987, 0, 0.7315], ["O", "4i", 0.0008, 0, 0.2675], ["O", "4i", 0.3399, 0, 0.6591], ["O", "4i", 0.344, 0, 0.1837]], "relaxed_in": "r²SCAN+U (U = 3 eV on Cu)", "starting_structure": "a calculated one from the Alexandria database"}, "ground_state": {"method": "r²SCAN+U", "program": "dft", "energy_above_hull_meV_per_atom": 9, "magnetic_order": "antiferromagnetic"}, "notes_on_the_results": {"notes": ["By Löwdin's projections, Cu's d orbitals hold 9.36 electrons, and dxy + dx²−y² − (dxz + dyz)/2 − dz² is +0.24, with z along the axis of Vzz. These counts move charge from anions to cations, so they compare only between sites with like neighbours, and to about 0.03 electron. A positive imbalance makes Vzz more positive, but uneven p orbitals, which aren't counted, often outweigh it.", "The remaining notes are on the crystal's structure and ground state.", "The electrons with a U may settle in several states, and this is the lowest that a search found in this cell."]}, "run_times": {"this_property": ["r²SCAN+U single point with electric field gradients (24 atoms, 140 k-points, spin-polarised): 38 s on 16 vCPUs (AMD EPYC).", "r²SCAN+U single point (24 atoms, 140 k-points, spin-polarised): 43 s on 16 vCPUs (AMD EPYC).", "Together these used 22 vCPU-minutes."]}}